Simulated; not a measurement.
{"formula": "BaCO3", "space_group": "Pnma", "property": "point defect", "of": {"defect": "Ba vacancy"}, "method": {"name": "r²SCAN supercell at one k-point, searched from several starting structures in PBEsol, corrected for its size, and set against HSE06's band edges", "program": "VASP 6.6.1, with our DFT code for the band edges and the permittivity, and pydefect 0.10.1 for the correction", "known_error": "This sort of defect wasn't checked systematically, but donors' levels deeper than 0.1 eV were 0.4 eV from measured ones on average, and anion vacancies' 0.6 eV; formation energies were 0.5 eV off for Schottky and Frenkel pairs, nearly all in halides, and a like calculation of neutral oxygen vacancies was 0.8 eV off."}, "notes": ["Charges from +2 to −2 were calculated, in a supercell of 80 atoms whose images lie 11.0 Å apart. There, at one mean-value k-point, away from Γ, VASP relaxed 42 defect structures with PBEsol, and then, with r²SCAN, the best at each charge that the defect held. A relaxation stops, often at its first step in the second functional, once it is predicted to gain under 4 meV more in the first or 8 meV in the second, and that gain is counted. One that runs out of steps may have up to 50 meV left. The size correction (after Kumagai and Oba) uses a static permittivity of 6.9 to 7.8 by axis.", "The remaining notes are on the crystal's structure and ground state.", "The gap in r²SCAN is typically 20 to 30% too narrow, by our tests."], "caution": "Some of these results are doubtful; see the notes after them.", "structure": {"cell": {"a": 6.396, "b": 5.332, "c": 8.948}, "sites": [["Ba", "4c", 0.2458, 0.25, 0.0838], ["C", "4c", 0.0823, 0.25, 0.7441], ["O", "4c", 0.0892, 0.25, 0.6001], ["O", "8d", 0.0825, 0.0406, 0.8163]], "relaxed_in": "r²SCAN", "starting_structure": "a measured one from the Crystallography Open Database"}, "values": {"stable_charges": null, "transition_levels": null, "formation_energy_with_fermi_level_at_valence_band_top_eV": null, "formation_energy_with_fermi_level_in_mid_gap_eV": null}, "ground_state": {"method": "r²SCAN", "program": "our DFT code", "energy_above_hull_meV_per_atom": 0, "magnetic_order": "none"}, "notes_on_the_results": {"notes": ["The band edges are HSE06's, by our DFT code, 6.3 eV apart. Aligned by the mean electrostatic potential, HSE06's valence-band top lies 0.88 eV below r²SCAN's, and its conduction-band bottom 0.43 eV above r²SCAN's, whose gap is 4.96 eV with the supercell's settings. Unless it is said below, a deep level stays put while those edges move, so its depth changes by that edge's shift.", "The defect's levels aren't settled, since at a charge of +1 and −1 a run didn't finish or didn't settle.", "The study goes on without counting those runs of the defect, so none of the numbers below is settled. The perfect crystal itself may gain by the distortion that one of the defect's states sets off. As the Fermi level rises through the gap, the defect's charge goes from 0 to −1, then −2. (0/−1) isn't settled: at a charge of 0, a further hole may well be held like the one before it, but this method can't show by how much. (−1/−2) lies 2.25 eV above the valence-band top and 4.03 eV below the conduction-band bottom: its hole traps itself on and around one O (one with 2 Ba and 1 C neighbours). That comes from the closed shell's own orbital, counted from the band edge, which avoids the self-interaction that spreads such a carrier. This level moves with that edge, so HSE06's shift is no part of its depth. It isn't known whether the defect can turn positive.", "At a charge of −2, its 9 nearest O (at first 2.74 to 2.87 Å away) move about 0.3 Å outwards, and its 3 nearest C (at first 3.22 Å away) move about 0.2 Å outwards. At a charge of −1 the defect has the trapped hole. 54% of its orbital is on one O, with 44% in all on two more O nearby. The first O's bond to C, of 1.28 Å, hardly changes, and its 2 bonds to Ba, of 2.65 to 2.75 Å, lengthen by between 0.25 and 0.30 Å. The O moves 0.30 Å relative to those neighbours.", "Formation energy, not settled: 0.13 eV with the Fermi level in mid-gap (3.91 eV or less at the valence-band top and −6.14 eV at the conduction-band bottom), under the conditions of growth that favour the defect most, with a chemical potential, counted from the element at 0 K, of −7.06 eV for Ba, in equilibrium with O₂ gas at 1000 K and 1 bar and solid CO₂ from the Materials Project. Under the conditions that favour it least, it costs 4.91 eV more. Where the energy is below zero, the defect would form until it had moved the Fermi level.", "At a charge of −1 the defect can capture an electron from the conduction-band bottom, which frees 4.03 eV. Its luminescence isn't settled, since its levels aren't, so these numbers are only for information. The atoms then move, by 4.3 amu^½ Å in mass-weighted distance, and give 1.23 eV to phonons, so the emission peaks at 2.79 eV. Of that relaxation, 0.44 eV is the correction for the cell's size, mostly for the ions' polarisation beyond it. The motion and its forces are only those within the cell. By the forces that set off that motion, the phonons' mean energy is 76 meV, and so the Huang–Rhys factor is 16. That makes the band 0.72 eV wide at half its height in the cold, and 0.76 eV at 300 K. The two states' parabolas cross 1.6 eV up, which is the classical barrier to capture without light. Any error in HSE06's gap passes into these energies.", "At a charge of +2, +1, 0 and −1 at least one starting structure didn't settle, or rearranged the whole cell, and is left out. At a charge of 0 or above, the vacancy's holes can bond the anions around it in many ways. So further starting structures brought those anions together, or moved one towards the empty site. The most promising new structures, if any, were also relaxed in r²SCAN, and count where it finds them clearly lower. A still lower one isn't ruled out.", "These further numbers aren't settled. A state at a charge of +1 isn't counted, since this method can't put a further, loosely held hole on the same footing as the trapped first one. If it is counted, then by r²SCAN's own states, at +2, +1, 0, −1 and −2, without the trapped one, (+1/0) lies 0.15 eV above the valence-band top, (0/−2) lies 1.00 eV above the valence-band top and the metastable (0/−1) lies 1.21 eV above the valence-band top. A carrier in a wide orbital is counted from its band edge there, and moves with it from r²SCAN to HSE06. The energy of so spread a hole depends on the cell. At its one k-point, the perfect crystal's highest filled level lies 0.02 eV below the valence-band top."]}, "run_times": {"this_property": ["Our DFT code, r²SCAN single point (20 atoms, 36 k-points): 11 s on 4 vCPUs (AMD EPYC).", "Our DFT code, HSE06 single point (20 atoms, 24 k-points): 39 s on 16 vCPUs (AMD EPYC).", "Our DFT code, r²SCAN single point with band energies (20 atoms, 90 k-points, bands at 4 k-points): 13 s on 4 vCPUs (AMD EPYC).", "Our DFT code, r²SCAN DFPT Γ-point phonons, permittivity and Born charges with their ground state (20 atoms, 36 k-points, further k-points of its own for the field's response): 31 s on 16 vCPUs (AMD EPYC).", "pydefect, finite-size charge corrections, 34 runs: 2 to 4 s each on 4 vCPUs, summing to 74 s.", "Its runs, timed or not, include those on the perfect crystal, and any on an element, but not those behind its hull of competing phases."]}}